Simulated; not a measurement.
{"formula": "TaMoIr2", "space_group": "I4/mmm", "property": "Mössbauer parameters", "of": {"nucleus": "193Ir"}, "method": {"name": "r²SCAN", "program": "dft", "known_error": "These runs use's own PAW data, which differ from the ground state's."}, "notes": ["Spin–orbit coupling is left out, which can move the gradients at and beside Ta and Ir. In our tests it moved some heavy elements' by next to nothing, and Bi's in Bi₂Se₃ by over half."], "structure": {"cell": {"a": 3.961, "c": 7.786}, "sites": [["Ta", "2a", 0, 0, 0], ["Mo", "2b", 0, 0, 0.5], ["Ir", "4d", 0, 0.5, 0.25]], "relaxed_in": "r²SCAN", "starting_structure": "a calculated one from the Alexandria database"}, "values": {"sites": {"Ir": {"isomer_shift_mm_per_s": 0.96, "quadrupole_splitting_mm_per_s": 0.55, "Vzz_1e21_V_per_m2": 3.57, "asymmetry": 0, "Vzz_axis": "along c"}}}, "ground_state": {"method": "r²SCAN", "program": "dft", "energy_above_hull_meV_per_atom": 55, "magnetic_order": "none"}, "notes_on_the_results": {"notes": ["The parameters are for atoms at rest. Velocities are for the γ ray of 73 keV. The splitting has the sign of eQVzz, for the ground level's tabulated quadrupole moment Q of +751 mb (Stone, IAEA, INDC(NDS)-0833, 2021).", "By Löwdin's projections in the DFT code, Ir's d orbitals hold 7.89 electrons, and dxy + dx²−y² − (dxz + dyz)/2 − dz² is +0.02, with z along the axis of Vzz. These counts move charge from anions to cations, so they compare only between sites with like neighbours, and to about 0.03 electron. A positive imbalance makes Vzz more positive, but uneven p orbitals, which aren't counted, often outweigh it.", "The isomer shift is against Ir metal, from the density at the nucleus by a straight line that is fitted to the measured shifts of 7 sites. So few sites make the known error itself unsure, and five of them are complex ions, which we calculated in salts of our own choice."]}, "run_times": {"this_property": ["r²SCAN single point with electric field gradients (4 atoms, 16,000 k-points): 73 s on 4 vCPUs (Intel Xeon).", "r²SCAN single point with electric field gradients on a coarser k-mesh as a check (4 atoms, 6,615 k-points): 55 s on 4 vCPUs (Intel Xeon).", "r²SCAN single point (4 atoms, 3,456 k-points): 22 s on 4 vCPUs (Intel Xeon).", "Together these used 10 vCPU-minutes."]}}